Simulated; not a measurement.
{"material": "amorphous Ta₀.₆Al₀.₄O₁.₈N₀.₂ on GaN", "family": "amorphous insulators on GaN and silicon carbide", "design": {"channel": "GaN", "host": "Ta", "guest": "Al", "share": 0.4, "nitrogen": 0.1}, "what": "one periodic stack of amorphous Ta₀.₆Al₀.₄O₁.₈N₀.₂ and GaN(0001), with two interfaces", "formula": "Al15Ga120Ta23H18N128O77", "method": "Quenched from the melt with the learned potential PET-MAD, and partly relaxed in r²SCAN with the channel's inner planes held. The barriers use this stack's line-up, HSE06 edges for the channel, and dielectric-dependent PBE0 edges for the vibrating glass. The channel is two mirrored halves, whose backs are capped with hydrogen and face each other across a gap.", "check_against_measurements": {"summary": "Barriers for holes were compared with 18 photoemission values from three groups, mostly of simple oxides on GaN. A change of insulator within one group's values was 0.63 eV off, against 1.03 eV for predicting no change, but among the metal oxides alone it was hardly better than predicting no change. Barriers for electrons failed the same check (1.6 eV off, no better than no change), and oxynitrides, the interface's own dipole and the other properties are unchecked.", "properties": {"barrier for holes": {"bar": "missed, with an error in a change of 0.63 eV, where 0.5 was allowed and predicting no change gives 1.03", "least_change_taken_as_resolved": "0.65 eV"}}, "failed": {"barrier for electrons": "an error in a change of 1.63 eV, against a bar of 0.50 and 1.60 for predicting no change"}}, "known_limit": "Against 12 measured cases on GaN and SiC, ten of this method's conduction edges were within about 0.8 eV, as often high as low. MgO's was about 3 eV too low, and that of an oxide of Al and Ti 1.5 eV too high. So a change in the barrier for electrons between insulators was no better than predicting none.", "caveats": ["By our own rule, a cell is partly crystallised if its cations' strongest Bragg peak is over half a perfect crystal's. Glassy ones have 0.15 to 0.4 of it, and some lie between.", "The hybrid's gaps of these glasses can miss those of real films by about 2 eV either way. Silica's is 9.9 eV against a measured 8.9 (Afanas'ev and Stesmans, 2000), and MgO's barriers on GaN are 2.3 eV for holes and 0.1 for electrons, against a measured 1.2 and 2.8 (Supardan and colleagues, 2019)."], "against_photoemission": "This very pair wasn't compared. In the check's Ta₂O₅ on GaN, the insulator's conduction edge over the channel's valence edge is 0.78 eV above one group's measured value, and the barrier for holes is 0.44 eV above one group's measured value. Nitrogen moves the valence edge, and this design may miss by another amount.", "quench_ps": 13.8, "partly_crystallised": false, "strongest_bragg_peak_of_the_cations": 0.174, "barriers_ev": {"electrons": 2.128, "holes": 0.176}, "r2scan_gap_at_one_k_point_ev": 1.318, "largest_force_left_ev_angstrom": 0.043, "structure_from_learned_potential": {"lattice_angstrom": [[9.567, 5.524, 0.0], [-9.567, 5.524, 0.0], [0.0, 0.0, 46.543]], "sites_fractional": [["Ga", 0.0011, 0.5133, 0.6002], ["Ga", 0.1656, 0.8423, 0.6043], ["Ga", 0.9948, 0.0027, 0.6026], ["Ga", 0.1712, 0.3393, 0.5992], ["Ga", 0.339, 0.6722, 0.6024], ["Ga", 0.3297, 0.1714, 0.604], ["Ga", 0.4944, 0.5009, 0.6013], ["Ga", 0.666, 0.8372, 0.5998], ["Ga", 0.4973, 0.0033, 0.6022], ["Ga", 0.6642, 0.3397, 0.6043], ["Ga", 0.8255, 0.6704, 0.6058], ["Ga", 0.8316, 0.1707, 0.6014], ["N", 0.1718, 0.6786, 0.5896], ["N", 0.3314, 0.0065, 0.5895], ["N", 0.1625, 0.1677, 0.5886], ["N", 0.3325, 0.5042, 0.5869], ["N", 0.5022, 0.8418, 0.5872], ["N", 0.4966, 0.3325, 0.5886], ["N", 0.6628, 0.6678, 0.5886], ["N", 0.8335, 0.0065, 0.5879], ["N", 0.665, 0.1727, 0.5901], ["N", 0.8306, 0.5071, 0.5897], ["N", 0.9949, 0.8332, 0.5904], ["N", 0.0016, 0.3414, 0.5889], ["Ga", 0.1685, 0.6693, 0.5473], ["Ga", 0.3329, 0.0009, 0.5475], ["Ga", 0.1665, 0.1661, 0.5468], ["Ga", 0.334, 0.5012, 0.5459], ["Ga", 0.5001, 0.8344, 0.5463], ["Ga", 0.4993, 0.3324, 0.5472], ["Ga", 0.6666, 0.6663, 0.5469], ["Ga", 0.8339, 0.001, 0.5464], ["Ga", 0.6659, 0.1675, 0.5474], ["Ga", 0.8319, 0.501, 0.5474], ["Ga", 0.999, 0.8323, 0.5479], ["Ga", 0.0003, 0.3343, 0.5466], ["N", 0.0, 0.5, 0.5333], ["N", 0.1667, 0.8333, 0.5333], ["N", 0.0, 0.0, 0.5333], ["N", 0.1667, 0.3333, 0.5333], ["N", 0.3333, 0.6667, 0.5333], ["N", 0.3333, 0.1667, 0.5333], ["N", 0.5, 0.5, 0.5333], ["N", 0.6667, 0.8333, 0.5333], ["N", 0.5, 0.0, 0.5333], ["N", 0.6667, 0.3333, 0.5333], ["N", 0.8333, 0.6667, 0.5333], ["N", 0.8333, 0.1667, 0.5333], ["Ga", 0.0, 0.5, 0.4912], ["Ga", 0.1667, 0.8333, 0.4912], ["Ga", 0.0, 0.0, 0.4912], ["Ga", 0.1667, 0.3333, 0.4912], ["Ga", 0.3333, 0.6667, 0.4912], ["Ga", 0.3333, 0.1667, 0.4912], ["Ga", 0.5, 0.5, 0.4912], ["Ga", 0.6667, 0.8333, 0.4912], ["Ga", 0.5, 0.0, 0.4912], ["Ga", 0.6667, 0.3333, 0.4912], ["Ga", 0.8333, 0.6667, 0.4912], ["Ga", 0.8333, 0.1667, 0.4912], ["N", 0.1667, 0.6667, 0.4775], ["N", 0.3333, 1.0, 0.4775], ["N", 0.1667, 0.1667, 0.4775], ["N", 0.3333, 0.5, 0.4775], ["N", 0.5, 0.8333, 0.4775], ["N", 0.5, 0.3333, 0.4775], ["N", 0.6667, 0.6667, 0.4775], ["N", 0.8333, 1.0, 0.4775], ["N", 0.6667, 0.1667, 0.4775], ["N", 0.8333, 0.5, 0.4775], ["N", 0.0, 0.8333, 0.4775], ["N", 1.0, 0.3333, 0.4775], ["Ga", 0.1667, 0.6667, 0.4354], ["Ga", 0.3333, 1.0, 0.4354], ["Ga", 0.1667, 0.1667, 0.4354], ["Ga", 0.3333, 0.5, 0.4354], ["Ga", 0.5, 0.8333, 0.4354], ["Ga", 0.5, 0.3333, 0.4354], ["Ga", 0.6667, 0.6667, 0.4354], ["Ga", 0.8333, 1.0, 0.4354], ["Ga", 0.6667, 0.1667, 0.4354], ["Ga", 0.8333, 0.5, 0.4354], ["Ga", 0.0, 0.8333, 0.4354], ["Ga", 1.0, 0.3333, 0.4354], ["N", 0.0, 0.5, 0.4217], ["N", 0.1667, 0.8333, 0.4217], ["N", 0.0, 0.0, 0.4217], ["N", 0.1667, 0.3333, 0.4217], ["N", 0.3333, 0.6667, 0.4217], ["N", 0.3333, 0.1667, 0.4217], ["N", 0.5, 0.5, 0.4217], ["N", 0.6667, 0.8333, 0.4217], ["N", 0.5, 0.0, 0.4217], ["N", 0.6667, 0.3333, 0.4217], ["N", 0.8333, 0.6667, 0.4217], ["N", 0.8333, 0.1667, 0.4217], ["Ga", 0.0, 0.5, 0.3796], ["Ga", 0.1667, 0.8333, 0.3796], ["Ga", 0.0, 0.0, 0.3796], ["Ga", 0.1667, 0.3333, 0.3796], ["Ga", 0.3333, 0.6667, 0.3796], ["Ga", 0.3333, 0.1667, 0.3796], ["Ga", 0.5, 0.5, 0.3796], ["Ga", 0.6667, 0.8333, 0.3796], ["Ga", 0.5, 0.0, 0.3796], ["Ga", 0.6667, 0.3333, 0.3796], ["Ga", 0.8333, 0.6667, 0.3796], ["Ga", 0.8333, 0.1667, 0.3796], ["N", 0.1667, 0.6667, 0.3659], ["N", 0.3333, 1.0, 0.3659], ["N", 0.1667, 0.1667, 0.3659], ["N", 0.3333, 0.5, 0.3659], ["N", 0.5, 0.8333, 0.3659], ["N", 0.5, 0.3333, 0.3659], ["N", 0.6667, 0.6667, 0.3659], ["N", 0.8333, 1.0, 0.3659], ["N", 0.6667, 0.1667, 0.3659], ["N", 0.8333, 0.5, 0.3659], ["N", 0.0, 0.8333, 0.3659], ["N", 1.0, 0.3333, 0.3659], ["H", 0.3333, 1.0, 0.344], ["H", 0.1667, 0.1667, 0.344], ["H", 0.3333, 0.5, 0.344], ["H", 0.5, 0.8333, 0.344], ["H", 0.6667, 0.6667, 0.344], ["H", 0.6667, 0.1667, 0.344], ["H", 0.8333, 0.5, 0.344], ["H", 0.0, 0.8333, 0.344], ["H", 1.0, 0.3333, 0.344], ["Ga", 0.0169, 0.5074, 0.9957], ["Ga", 0.1709, 0.8375, 0.0021], ["Ga", 0.9983, 0.0003, 0.0007], ["Ga", 0.1702, 0.3391, 0.0067], ["Ga", 0.3406, 0.6732, 0.0011], ["Ga", 0.3384, 0.168, 0.0058], ["Ga", 0.5032, 0.5005, 0.0013], ["Ga", 0.6697, 0.8367, 0.0014], ["Ga", 0.5027, 0.0024, 0.9973], ["Ga", 0.6731, 0.3371, 0.0002], ["Ga", 0.8394, 0.6659, 0.0017], ["Ga", 0.8356, 0.1765, 0.998], ["N", 0.1731, 0.6718, 0.0138], ["N", 0.3374, 0.003, 0.0147], ["N", 0.1697, 0.1693, 0.0126], ["N", 0.3372, 0.5034, 0.015], ["N", 0.5045, 0.8398, 0.0144], ["N", 0.5026, 0.3348, 0.0146], ["N", 0.6715, 0.6667, 0.0142], ["N", 0.8362, 0.009, 0.0128], ["N", 0.6673, 0.1686, 0.013], ["N", 0.8455, 0.5006, 0.0129], ["N", 0.0028, 0.8372, 0.0151], ["N", 0.0038, 0.3375, 0.014], ["Ga", 0.1665, 0.666, 0.0557], ["Ga", 0.3346, 0.9989, 0.0567], ["Ga", 0.166, 0.1657, 0.0571], ["Ga", 0.3352, 0.5022, 0.057], ["Ga", 0.5006, 0.8349, 0.0558], ["Ga", 0.5019, 0.3347, 0.0568], ["Ga", 0.6679, 0.6672, 0.0561], ["Ga", 0.8332, 0.0018, 0.0554], ["Ga", 0.6663, 0.1662, 0.055], ["Ga", 0.8359, 0.5, 0.0552], ["Ga", 0.0002, 0.8333, 0.0565], ["Ga", 0.9981, 0.3341, 0.0561], ["N", 0.0, 0.5, 0.0696], ["N", 0.1667, 0.8333, 0.0696], ["N", 0.0, 0.0, 0.0696], ["N", 0.1667, 0.3333, 0.0696], ["N", 0.3333, 0.6667, 0.0696], ["N", 0.3333, 0.1667, 0.0696], ["N", 0.5, 0.5, 0.0696], ["N", 0.6667, 0.8333, 0.0696], ["N", 0.5, 0.0, 0.0696], ["N", 0.6667, 0.3333, 0.0696], ["N", 0.8333, 0.6667, 0.0696], ["N", 0.8333, 0.1667, 0.0696], ["Ga", 0.0, 0.5, 0.1116], ["Ga", 0.1667, 0.8333, 0.1116], ["Ga", 0.0, 0.0, 0.1116], ["Ga", 0.1667, 0.3333, 0.1116], ["Ga", 0.3333, 0.6667, 0.1116], ["Ga", 0.3333, 0.1667, 0.1116], ["Ga", 0.5, 0.5, 0.1116], ["Ga", 0.6667, 0.8333, 0.1116], ["Ga", 0.5, 0.0, 0.1116], ["Ga", 0.6667, 0.3333, 0.1116], ["Ga", 0.8333, 0.6667, 0.1116], ["Ga", 0.8333, 0.1667, 0.1116], ["N", 0.1667, 0.6667, 0.1254], ["N", 0.3333, 1.0, 0.1254], ["N", 0.1667, 0.1667, 0.1254], ["N", 0.3333, 0.5, 0.1254], ["N", 0.5, 0.8333, 0.1254], ["N", 0.5, 0.3333, 0.1254], ["N", 0.6667, 0.6667, 0.1254], ["N", 0.8333, 1.0, 0.1254], ["N", 0.6667, 0.1667, 0.1254], ["N", 0.8333, 0.5, 0.1254], ["N", 0.0, 0.8333, 0.1254], ["N", 1.0, 0.3333, 0.1254], ["Ga", 0.1667, 0.6667, 0.1674], ["Ga", 0.3333, 1.0, 0.1674], ["Ga", 0.1667, 0.1667, 0.1674], ["Ga", 0.3333, 0.5, 0.1674], ["Ga", 0.5, 0.8333, 0.1674], ["Ga", 0.5, 0.3333, 0.1674], ["Ga", 0.6667, 0.6667, 0.1674], ["Ga", 0.8333, 1.0, 0.1674], ["Ga", 0.6667, 0.1667, 0.1674], ["Ga", 0.8333, 0.5, 0.1674], ["Ga", 0.0, 0.8333, 0.1674], ["Ga", 1.0, 0.3333, 0.1674], ["N", 0.0, 0.5, 0.1812], ["N", 0.1667, 0.8333, 0.1812], ["N", 0.0, 0.0, 0.1812], ["N", 0.1667, 0.3333, 0.1812], ["N", 0.3333, 0.6667, 0.1812], ["N", 0.3333, 0.1667, 0.1812], ["N", 0.5, 0.5, 0.1812], ["N", 0.6667, 0.8333, 0.1812], ["N", 0.5, 0.0, 0.1812], ["N", 0.6667, 0.3333, 0.1812], ["N", 0.8333, 0.6667, 0.1812], ["N", 0.8333, 0.1667, 0.1812], ["Ga", 0.0, 0.5, 0.2232], ["Ga", 0.1667, 0.8333, 0.2232], ["Ga", 0.0, 0.0, 0.2232], ["Ga", 0.1667, 0.3333, 0.2232], ["Ga", 0.3333, 0.6667, 0.2232], ["Ga", 0.3333, 0.1667, 0.2232], ["Ga", 0.5, 0.5, 0.2232], ["Ga", 0.6667, 0.8333, 0.2232], ["Ga", 0.5, 0.0, 0.2232], ["Ga", 0.6667, 0.3333, 0.2232], ["Ga", 0.8333, 0.6667, 0.2232], ["Ga", 0.8333, 0.1667, 0.2232], ["N", 0.1667, 0.6667, 0.237], ["N", 0.3333, 1.0, 0.237], ["N", 0.1667, 0.1667, 0.237], ["N", 0.3333, 0.5, 0.237], ["N", 0.5, 0.8333, 0.237], ["N", 0.5, 0.3333, 0.237], ["N", 0.6667, 0.6667, 0.237], ["N", 0.8333, 1.0, 0.237], ["N", 0.6667, 0.1667, 0.237], ["N", 0.8333, 0.5, 0.237], ["N", 0.0, 0.8333, 0.237], ["N", 1.0, 0.3333, 0.237], ["H", 0.3333, 1.0, 0.2589], ["H", 0.1667, 0.1667, 0.2589], ["H", 0.3333, 0.5, 0.2589], ["H", 0.5, 0.8333, 0.2589], ["H", 0.6667, 0.6667, 0.2589], ["H", 0.6667, 0.1667, 0.2589], ["H", 0.8333, 0.5, 0.2589], ["H", 0.0, 0.8333, 0.2589], ["H", 1.0, 0.3333, 0.2589], ["O", 0.7096, 0.2125, 0.7765], ["Ta", 0.8843, 0.3955, 0.7648], ["O", 0.5174, 0.7721, 0.8294], ["Ta", 0.6377, 0.4983, 0.6662], ["O", 0.0119, 0.2255, 0.9203], ["O", 0.2898, 0.589, 0.8557], ["N", 0.7619, 0.168, 0.8927], ["O", 0.7806, 0.6693, 0.6452], ["O", 0.943, 0.0434, 0.86], ["O", 0.3904, 0.6796, 0.6388], ["Ta", 0.3513, 0.0003, 0.7314], ["O", 0.3584, 0.6577, 0.7837], ["N", 0.0819, 0.5126, 0.957], ["O", 0.5281, 0.9684, 0.7822], ["O", 0.1725, 0.8565, 0.9626], ["O", 0.38, 0.8146, 0.6841], ["Ta", 0.9974, 0.1922, 0.7121], ["O", 0.4771, 0.9728, 0.6416], ["O", 0.0252, 0.3634, 0.6924], ["O", 0.4474, 0.4123, 0.6887], ["O", 0.5435, 0.0156, 0.7273], ["Al", 0.3431, 0.2113, 0.8199], ["Ta", 0.8845, 0.0967, 0.8939], ["O", 0.8788, 0.6786, 0.9625], ["Ta", 0.6957, 0.464, 0.9277], ["O", 0.5288, 0.7285, 0.735], ["Ta", 0.5453, 0.6583, 0.9405], ["Al", 0.1082, 0.0821, 0.8496], ["Ta", 0.9588, 0.3665, 0.9308], ["Al", 0.5543, 0.4354, 0.8472], ["O", 0.306, 0.2651, 0.7857], ["N", 0.7619, 0.9655, 0.7613], ["Ta", 0.484, 0.3392, 0.7701], ["O", 0.6242, 0.8819, 0.6866], ["Al", 0.6886, 0.0787, 0.7524], ["O", 0.3108, 0.7896, 0.7369], ["Al", 0.9025, 0.2955, 0.828], ["O", 0.9881, 0.9566, 0.7947], ["O", 0.2312, 0.805, 0.8082], ["O", 0.9693, 0.8095, 0.9058], ["O", 0.8508, 0.2485, 0.9614], ["O", 0.4801, 0.9917, 0.8341], ["Ta", 0.268, 0.6067, 0.7478], ["Ta", 0.1175, 0.8803, 0.7953], ["O", 0.5567, 0.895, 0.879], ["O", 0.8026, 0.9267, 0.9125], ["O", 0.5329, 0.4422, 0.809], ["O", 0.4399, 0.186, 0.7424], ["Al", 0.376, 0.988, 0.9312], ["N", 0.28, 0.0017, 0.6948], ["O", 0.7172, 0.1959, 0.8361], ["O", 0.9773, 0.9828, 0.6421], ["O", 0.4413, 0.2539, 0.8547], ["O", 0.2742, 0.8089, 0.9186], ["Al", 0.3171, 0.3295, 0.6611], ["Al", 0.6887, 0.7752, 0.7565], ["O", 0.2761, 0.325, 0.898], ["Al", 0.4966, 0.8455, 0.7133], ["O", 0.2148, 0.2642, 0.8407], ["O", 0.9537, 0.7098, 0.8004], ["O", 0.8546, 0.4544, 0.9171], ["Al", 0.5905, 0.1307, 0.8064], ["Ta", 0.1249, 0.0104, 0.6704], ["O", 0.8675, 0.2286, 0.7391], ["O", 0.0936, 0.4706, 0.7589], ["O", 0.9962, 0.983, 0.9614], ["Ta", 0.3463, 0.1996, 0.8965], ["O", 0.6926, 0.7456, 0.8674], ["Ta", 0.2129, 0.4059, 0.8671], ["O", 0.6545, 0.8155, 0.9629], ["Al", 0.3294, 0.9184, 0.6653], ["Al", 0.5101, 0.8337, 0.6556], ["O", 0.6804, 0.8627, 0.639], ["Ta", 0.0186, 0.3624, 0.6534], ["Ta", 0.7832, 0.8535, 0.6732], ["O", 0.7356, 0.5329, 0.8422], ["O", 0.0213, 0.33, 0.8572], ["O", 0.4557, 0.5039, 0.862], ["O", 0.47, 0.4593, 0.6394], ["N", 0.6881, 0.6336, 0.9211], ["O", 0.7159, 0.4814, 0.7002], ["O", 0.1821, 0.3571, 0.641], ["O", 0.0154, 0.5172, 0.6403], ["O", 0.1867, 0.0576, 0.8799], ["O", 0.9421, 0.1959, 0.8039], ["Ta", 0.4127, 0.8238, 0.8067], ["O", 0.9281, 0.5416, 0.7389], ["O", 0.1979, 0.937, 0.7589], ["Ta", 0.7498, 0.5851, 0.8022], ["O", 0.4567, 0.0734, 0.8965], ["O", 0.552, 0.347, 0.9046], ["O", 0.1972, 0.0286, 0.8245], ["O", 0.4831, 0.0077, 0.9596], ["O", 0.9682, 0.8686, 0.6881], ["O", 0.3678, 0.67, 0.9623], ["Ta", 0.0139, 0.8418, 0.9445], ["Ta", 0.9436, 0.0767, 0.7765], ["N", 0.7174, 0.456, 0.7702], ["O", 0.6549, 0.3826, 0.9635], ["O", 0.073, 0.156, 0.7458], ["O", 0.6387, 0.668, 0.6877], ["O", 0.1588, 0.193, 0.6861], ["N", 0.4257, 0.6553, 0.9091], ["O", 0.3075, 0.5224, 0.7176], ["O", 0.6918, 0.7082, 0.7916], ["O", 0.4747, 0.4947, 0.9625], ["O", 0.5036, 0.4781, 0.7448], ["Al", 0.8004, 0.7805, 0.8968], ["O", 0.133, 0.481, 0.9039], ["Ta", 0.257, 0.64, 0.9279], ["Ta", 0.5053, 0.6986, 0.8668], ["Ta", 0.5895, 0.0702, 0.8709], ["O", 0.8612, 0.2049, 0.6407], ["O", 0.3079, 0.1061, 0.9327], ["O", 0.9249, 0.4307, 0.8042], ["O", 0.1802, 0.884, 0.6442], ["Al", 0.4853, 0.5576, 0.7132], ["O", 0.7885, 0.7204, 0.7383], ["Al", 0.7818, 0.5632, 0.7338], ["N", 0.8726, 0.0328, 0.6952], ["O", 0.6646, 0.3732, 0.6431], ["O", 0.4731, 0.1883, 0.8005], ["O", 0.2883, 0.1702, 0.6432]]}, "structure_after_r2scan": {"lattice_angstrom": [[9.567, 5.524, 0.0], [-9.567, 5.524, 0.0], [0.0, 0.0, 46.543]], "sites_fractional": [["Ga", 0.9994, 0.5064, 0.6012], ["Ga", 0.1627, 0.8357, 0.6041], ["Ga", 0.9933, 0.9966, 0.6025], ["Ga", 0.1679, 0.3333, 0.5998], ["Ga", 0.337, 0.6657, 0.6023], ["Ga", 0.3274, 0.165, 0.6042], ["Ga", 0.4908, 0.4948, 0.6022], ["Ga", 0.6637, 0.8318, 0.6003], ["Ga", 0.4938, 0.9959, 0.603], ["Ga", 0.6614, 0.3332, 0.6036], ["Ga", 0.822, 0.6635, 0.6059], ["Ga", 0.8292, 0.165, 0.6012], ["N", 0.1693, 0.6721, 0.5898], ["N", 0.3293, 0.0005, 0.5897], ["N", 0.1607, 0.1628, 0.5887], ["N", 0.3294, 0.4974, 0.587], ["N", 0.5003, 0.8365, 0.5874], ["N", 0.4941, 0.3274, 0.5885], ["N", 0.6597, 0.6621, 0.5889], ["N", 0.8314, 0.0007, 0.5881], ["N", 0.6617, 0.1656, 0.5901], ["N", 0.8297, 0.5018, 0.5899], ["N", 0.9923, 0.827, 0.5901], ["N", 0.9992, 0.3358, 0.5887], ["Ga", 0.168, 0.6684, 0.5476], ["Ga", 0.333, 0.0005, 0.5477], ["Ga", 0.1664, 0.1658, 0.547], ["Ga", 0.3337, 0.5002, 0.5462], ["Ga", 0.5001, 0.8341, 0.5465], ["Ga", 0.4989, 0.332, 0.5473], ["Ga", 0.666, 0.6655, 0.5472], ["Ga", 0.8335, 0.0002, 0.5466], ["Ga", 0.6651, 0.1665, 0.5476], ["Ga", 0.8322, 0.5008, 0.5477], ["Ga", 0.9986, 0.8314, 0.5479], ["Ga", 0.0003, 0.3339, 0.5467], ["N", 0.0, 0.5, 0.5333], ["N", 0.1667, 0.8333, 0.5333], ["N", 0.0, 0.0, 0.5333], ["N", 0.1667, 0.3333, 0.5333], ["N", 0.3333, 0.6667, 0.5333], ["N", 0.3333, 0.1667, 0.5333], ["N", 0.5, 0.5, 0.5333], ["N", 0.6667, 0.8333, 0.5333], ["N", 0.5, 0.0, 0.5333], ["N", 0.6667, 0.3333, 0.5333], ["N", 0.8333, 0.6667, 0.5333], ["N", 0.8333, 0.1667, 0.5333], ["Ga", 0.0, 0.5, 0.4912], ["Ga", 0.1667, 0.8333, 0.4912], ["Ga", 0.0, 0.0, 0.4912], ["Ga", 0.1667, 0.3333, 0.4912], ["Ga", 0.3333, 0.6667, 0.4912], ["Ga", 0.3333, 0.1667, 0.4912], ["Ga", 0.5, 0.5, 0.4912], ["Ga", 0.6667, 0.8333, 0.4912], ["Ga", 0.5, 0.0, 0.4912], ["Ga", 0.6667, 0.3333, 0.4912], ["Ga", 0.8333, 0.6667, 0.4912], ["Ga", 0.8333, 0.1667, 0.4912], ["N", 0.1667, 0.6667, 0.4775], ["N", 0.3333, 1.0, 0.4775], ["N", 0.1667, 0.1667, 0.4775], ["N", 0.3333, 0.5, 0.4775], ["N", 0.5, 0.8333, 0.4775], ["N", 0.5, 0.3333, 0.4775], ["N", 0.6667, 0.6667, 0.4775], ["N", 0.8333, 1.0, 0.4775], ["N", 0.6667, 0.1667, 0.4775], ["N", 0.8333, 0.5, 0.4775], ["N", 0.0, 0.8333, 0.4775], ["N", 1.0, 0.3333, 0.4775], ["Ga", 0.1667, 0.6667, 0.4354], ["Ga", 0.3333, 1.0, 0.4354], ["Ga", 0.1667, 0.1667, 0.4354], ["Ga", 0.3333, 0.5, 0.4354], ["Ga", 0.5, 0.8333, 0.4354], ["Ga", 0.5, 0.3333, 0.4354], ["Ga", 0.6667, 0.6667, 0.4354], ["Ga", 0.8333, 1.0, 0.4354], ["Ga", 0.6667, 0.1667, 0.4354], ["Ga", 0.8333, 0.5, 0.4354], ["Ga", 0.0, 0.8333, 0.4354], ["Ga", 1.0, 0.3333, 0.4354], ["N", 0.0, 0.5, 0.4217], ["N", 0.1667, 0.8333, 0.4217], ["N", 0.0, 0.0, 0.4217], ["N", 0.1667, 0.3333, 0.4217], ["N", 0.3333, 0.6667, 0.4217], ["N", 0.3333, 0.1667, 0.4217], ["N", 0.5, 0.5, 0.4217], ["N", 0.6667, 0.8333, 0.4217], ["N", 0.5, 0.0, 0.4217], ["N", 0.6667, 0.3333, 0.4217], ["N", 0.8333, 0.6667, 0.4217], ["N", 0.8333, 0.1667, 0.4217], ["Ga", 0.0, 0.5, 0.3796], ["Ga", 0.1667, 0.8333, 0.3796], ["Ga", 0.0, 0.0, 0.3796], ["Ga", 0.1667, 0.3333, 0.3796], ["Ga", 0.3333, 0.6667, 0.3796], ["Ga", 0.3333, 0.1667, 0.3796], ["Ga", 0.5, 0.5, 0.3796], ["Ga", 0.6667, 0.8333, 0.3796], ["Ga", 0.5, 0.0, 0.3796], ["Ga", 0.6667, 0.3333, 0.3796], ["Ga", 0.8333, 0.6667, 0.3796], ["Ga", 0.8333, 0.1667, 0.3796], ["N", 0.1667, 0.6667, 0.3659], ["N", 0.3333, 1.0, 0.3659], ["N", 0.1667, 0.1667, 0.3659], ["N", 0.3333, 0.5, 0.3659], ["N", 0.5, 0.8333, 0.3659], ["N", 0.5, 0.3333, 0.3659], ["N", 0.6667, 0.6667, 0.3659], ["N", 0.8333, 1.0, 0.3659], ["N", 0.6667, 0.1667, 0.3659], ["N", 0.8333, 0.5, 0.3659], ["N", 0.0, 0.8333, 0.3659], ["N", 1.0, 0.3333, 0.3659], ["H", 0.3333, 1.0, 0.344], ["H", 0.1667, 0.1667, 0.344], ["H", 0.3333, 0.5, 0.344], ["H", 0.5, 0.8333, 0.344], ["H", 0.6667, 0.6667, 0.344], ["H", 0.6667, 0.1667, 0.344], ["H", 0.8333, 0.5, 0.344], ["H", 0.0, 0.8333, 0.344], ["H", 1.0, 0.3333, 0.344], ["Ga", 0.0147, 0.5023, 0.9946], ["Ga", 0.1704, 0.8333, 0.0016], ["Ga", 0.9994, 0.9985, 0.0002], ["Ga", 0.1702, 0.3392, 0.0056], ["Ga", 0.3396, 0.6703, 0.0006], ["Ga", 0.3379, 0.1668, 0.0064], ["Ga", 0.5027, 0.4977, 0.0018], ["Ga", 0.6679, 0.8321, 0.0004], ["Ga", 0.5011, 0.0005, 0.9967], ["Ga", 0.6732, 0.3355, 0.0009], ["Ga", 0.8443, 0.6691, 0.9996], ["Ga", 0.8339, 0.1712, 0.9982], ["N", 0.1713, 0.6665, 0.0136], ["N", 0.3367, 0.001, 0.0146], ["N", 0.1696, 0.1694, 0.0131], ["N", 0.3374, 0.5021, 0.0153], ["N", 0.5038, 0.8376, 0.0139], ["N", 0.5033, 0.3329, 0.0152], ["N", 0.6732, 0.6646, 0.0138], ["N", 0.835, 0.0038, 0.0125], ["N", 0.6663, 0.1656, 0.0131], ["N", 0.8456, 0.5013, 0.0124], ["N", 0.0057, 0.8379, 0.0153], ["N", 0.002, 0.3339, 0.0139], ["Ga", 0.1662, 0.6652, 0.0552], ["Ga", 0.3343, 0.9982, 0.0564], ["Ga", 0.1656, 0.1659, 0.0568], ["Ga", 0.3347, 0.5018, 0.0569], ["Ga", 0.5005, 0.8347, 0.0554], ["Ga", 0.502, 0.3346, 0.0569], ["Ga", 0.6687, 0.6671, 0.0555], ["Ga", 0.8329, 0.0009, 0.055], ["Ga", 0.6658, 0.1655, 0.055], ["Ga", 0.8365, 0.5011, 0.0546], ["Ga", 0.0003, 0.8333, 0.0562], ["Ga", 0.998, 0.3339, 0.0558], ["N", 0.0, 0.5, 0.0696], ["N", 0.1667, 0.8333, 0.0696], ["N", 0.0, 0.0, 0.0696], ["N", 0.1667, 0.3333, 0.0696], ["N", 0.3333, 0.6667, 0.0696], ["N", 0.3333, 0.1667, 0.0696], ["N", 0.5, 0.5, 0.0696], ["N", 0.6667, 0.8333, 0.0696], ["N", 0.5, 0.0, 0.0696], ["N", 0.6667, 0.3333, 0.0696], ["N", 0.8333, 0.6667, 0.0696], ["N", 0.8333, 0.1667, 0.0696], ["Ga", 0.0, 0.5, 0.1116], ["Ga", 0.1667, 0.8333, 0.1116], ["Ga", 0.0, 0.0, 0.1116], ["Ga", 0.1667, 0.3333, 0.1116], ["Ga", 0.3333, 0.6667, 0.1116], ["Ga", 0.3333, 0.1667, 0.1116], ["Ga", 0.5, 0.5, 0.1116], ["Ga", 0.6667, 0.8333, 0.1116], ["Ga", 0.5, 0.0, 0.1116], ["Ga", 0.6667, 0.3333, 0.1116], ["Ga", 0.8333, 0.6667, 0.1116], ["Ga", 0.8333, 0.1667, 0.1116], ["N", 0.1667, 0.6667, 0.1254], ["N", 0.3333, 1.0, 0.1254], ["N", 0.1667, 0.1667, 0.1254], ["N", 0.3333, 0.5, 0.1254], ["N", 0.5, 0.8333, 0.1254], ["N", 0.5, 0.3333, 0.1254], ["N", 0.6667, 0.6667, 0.1254], ["N", 0.8333, 1.0, 0.1254], ["N", 0.6667, 0.1667, 0.1254], ["N", 0.8333, 0.5, 0.1254], ["N", 0.0, 0.8333, 0.1254], ["N", 1.0, 0.3333, 0.1254], ["Ga", 0.1667, 0.6667, 0.1674], ["Ga", 0.3333, 1.0, 0.1674], ["Ga", 0.1667, 0.1667, 0.1674], ["Ga", 0.3333, 0.5, 0.1674], ["Ga", 0.5, 0.8333, 0.1674], ["Ga", 0.5, 0.3333, 0.1674], ["Ga", 0.6667, 0.6667, 0.1674], ["Ga", 0.8333, 1.0, 0.1674], ["Ga", 0.6667, 0.1667, 0.1674], ["Ga", 0.8333, 0.5, 0.1674], ["Ga", 0.0, 0.8333, 0.1674], ["Ga", 1.0, 0.3333, 0.1674], ["N", 0.0, 0.5, 0.1812], ["N", 0.1667, 0.8333, 0.1812], ["N", 0.0, 0.0, 0.1812], ["N", 0.1667, 0.3333, 0.1812], ["N", 0.3333, 0.6667, 0.1812], ["N", 0.3333, 0.1667, 0.1812], ["N", 0.5, 0.5, 0.1812], ["N", 0.6667, 0.8333, 0.1812], ["N", 0.5, 0.0, 0.1812], ["N", 0.6667, 0.3333, 0.1812], ["N", 0.8333, 0.6667, 0.1812], ["N", 0.8333, 0.1667, 0.1812], ["Ga", 0.0, 0.5, 0.2232], ["Ga", 0.1667, 0.8333, 0.2232], ["Ga", 0.0, 0.0, 0.2232], ["Ga", 0.1667, 0.3333, 0.2232], ["Ga", 0.3333, 0.6667, 0.2232], ["Ga", 0.3333, 0.1667, 0.2232], ["Ga", 0.5, 0.5, 0.2232], ["Ga", 0.6667, 0.8333, 0.2232], ["Ga", 0.5, 0.0, 0.2232], ["Ga", 0.6667, 0.3333, 0.2232], ["Ga", 0.8333, 0.6667, 0.2232], ["Ga", 0.8333, 0.1667, 0.2232], ["N", 0.1667, 0.6667, 0.237], ["N", 0.3333, 1.0, 0.237], ["N", 0.1667, 0.1667, 0.237], ["N", 0.3333, 0.5, 0.237], ["N", 0.5, 0.8333, 0.237], ["N", 0.5, 0.3333, 0.237], ["N", 0.6667, 0.6667, 0.237], ["N", 0.8333, 1.0, 0.237], ["N", 0.6667, 0.1667, 0.237], ["N", 0.8333, 0.5, 0.237], ["N", 0.0, 0.8333, 0.237], ["N", 1.0, 0.3333, 0.237], ["H", 0.3333, 1.0, 0.2589], ["H", 0.1667, 0.1667, 0.2589], ["H", 0.3333, 0.5, 0.2589], ["H", 0.5, 0.8333, 0.2589], ["H", 0.6667, 0.6667, 0.2589], ["H", 0.6667, 0.1667, 0.2589], ["H", 0.8333, 0.5, 0.2589], ["H", 0.0, 0.8333, 0.2589], ["H", 1.0, 0.3333, 0.2589], ["O", 0.6874, 0.1723, 0.7775], ["Ta", 0.8647, 0.3558, 0.7658], ["O", 0.5136, 0.7481, 0.8302], ["Ta", 0.6261, 0.4743, 0.6666], ["O", 0.997, 0.198, 0.9195], ["O", 0.2806, 0.5683, 0.8555], ["N", 0.7476, 0.1413, 0.8935], ["O", 0.7678, 0.6512, 0.6451], ["O", 0.9208, 0.0204, 0.8586], ["O", 0.3906, 0.6638, 0.6381], ["Ta", 0.331, 0.9599, 0.7319], ["O", 0.3388, 0.6245, 0.7859], ["N", 0.0721, 0.4889, 0.9562], ["O", 0.4995, 0.9273, 0.784], ["O", 0.1844, 0.84, 0.9624], ["O", 0.3672, 0.7894, 0.684], ["Ta", 0.9836, 0.1629, 0.7124], ["O", 0.4666, 0.9531, 0.6422], ["O", 0.009, 0.3362, 0.694], ["O", 0.4357, 0.3829, 0.6886], ["O", 0.5232, 0.9753, 0.7286], ["Al", 0.3268, 0.1845, 0.8189], ["Ta", 0.867, 0.0666, 0.8939], ["O", 0.9036, 0.7042, 0.9622], ["Ta", 0.6782, 0.4294, 0.9266], ["O", 0.5075, 0.6876, 0.7361], ["Ta", 0.54, 0.6375, 0.9409], ["Al", 0.0839, 0.0592, 0.8464], ["Ta", 0.9457, 0.3386, 0.9298], ["Al", 0.5332, 0.4007, 0.8475], ["O", 0.2867, 0.2285, 0.7838], ["N", 0.7377, 0.9243, 0.7621], ["Ta", 0.4664, 0.2987, 0.7696], ["O", 0.6086, 0.8487, 0.6883], ["Al", 0.6679, 0.0401, 0.7534], ["O", 0.2909, 0.7457, 0.7364], ["Al", 0.8838, 0.2604, 0.8283], ["O", 0.9618, 0.9175, 0.7947], ["O", 0.2112, 0.7757, 0.8105], ["O", 0.9658, 0.7975, 0.9061], ["O", 0.8409, 0.226, 0.961], ["O", 0.4608, 0.9584, 0.8363], ["Ta", 0.2534, 0.5674, 0.7492], ["Ta", 0.0968, 0.8457, 0.7959], ["O", 0.5456, 0.867, 0.8804], ["O", 0.7861, 0.8974, 0.913], ["O", 0.5071, 0.3977, 0.8097], ["O", 0.4232, 0.1461, 0.7425], ["Al", 0.3519, 0.9502, 0.9325], ["N", 0.2622, 0.9707, 0.6955], ["O", 0.6987, 0.1598, 0.8369], ["O", 0.9732, 0.9661, 0.6414], ["O", 0.42, 0.2186, 0.8552], ["O", 0.2626, 0.7776, 0.9167], ["Al", 0.305, 0.3051, 0.6614], ["Al", 0.6692, 0.7348, 0.7577], ["O", 0.2575, 0.2894, 0.8967], ["Al", 0.4753, 0.8056, 0.7142], ["O", 0.2014, 0.2416, 0.8391], ["O", 0.9332, 0.6725, 0.7999], ["O", 0.8377, 0.4215, 0.9153], ["Al", 0.5685, 0.0921, 0.8076], ["Ta", 0.1102, 0.9854, 0.6706], ["O", 0.849, 0.1887, 0.7407], ["O", 0.0766, 0.4346, 0.76], ["O", 0.0114, 0.9928, 0.9612], ["Ta", 0.3198, 0.159, 0.894], ["O", 0.6844, 0.7144, 0.8688], ["Ta", 0.2019, 0.3829, 0.8665], ["O", 0.6464, 0.799, 0.9624], ["Al", 0.3171, 0.8948, 0.6658], ["Al", 0.5028, 0.8157, 0.6565], ["O", 0.6744, 0.8501, 0.6397], ["Ta", 0.0116, 0.3469, 0.6549], ["Ta", 0.7682, 0.8249, 0.6736], ["O", 0.7137, 0.492, 0.8433], ["O", 0.0116, 0.3082, 0.8562], ["O", 0.4392, 0.4748, 0.8618], ["O", 0.4591, 0.4382, 0.6396], ["N", 0.6797, 0.6038, 0.9223], ["O", 0.7021, 0.4521, 0.7002], ["O", 0.1731, 0.3401, 0.6416], ["O", 0.0146, 0.5039, 0.6411], ["O", 0.1609, 0.0279, 0.8762], ["O", 0.9228, 0.1625, 0.8036], ["Ta", 0.3904, 0.7864, 0.8094], ["O", 0.9054, 0.4961, 0.7388], ["O", 0.1776, 0.8962, 0.7594], ["Ta", 0.7319, 0.5444, 0.8032], ["O", 0.4366, 0.0433, 0.8979], ["O", 0.5207, 0.3092, 0.9072], ["O", 0.1767, 0.0041, 0.8227], ["O", 0.4773, 0.0037, 0.959], ["O", 0.952, 0.8385, 0.6871], ["O", 0.3604, 0.6551, 0.9622], ["Ta", 0.0434, 0.8638, 0.9421], ["Ta", 0.9205, 0.0392, 0.7763], ["N", 0.6981, 0.4177, 0.7708], ["O", 0.653, 0.3679, 0.9638], ["O", 0.0492, 0.1098, 0.7452], ["O", 0.6236, 0.6385, 0.688], ["O", 0.1471, 0.169, 0.6861], ["N", 0.4172, 0.6251, 0.9096], ["O", 0.289, 0.4818, 0.7184], ["O", 0.6689, 0.6628, 0.7924], ["O", 0.4641, 0.4754, 0.9633], ["O", 0.4903, 0.4396, 0.7445], ["Al", 0.7926, 0.7536, 0.8986], ["O", 0.124, 0.4529, 0.9039], ["Ta", 0.2475, 0.6123, 0.9278], ["Ta", 0.4995, 0.6728, 0.8672], ["Ta", 0.5714, 0.0396, 0.8723], ["O", 0.8576, 0.1931, 0.6404], ["O", 0.2469, 0.0356, 0.929], ["O", 0.9023, 0.3958, 0.8051], ["O", 0.1715, 0.8655, 0.6442], ["Al", 0.4692, 0.5221, 0.7141], ["O", 0.7696, 0.6833, 0.7387], ["Al", 0.7635, 0.5259, 0.7348], ["N", 0.8609, 0.0103, 0.6933], ["O", 0.659, 0.3563, 0.6424], ["O", 0.4521, 0.15, 0.801], ["O", 0.2799, 0.1501, 0.6432]]}, "definitions": "The barrier for holes is the channel's valence edge less the insulator's, and that for electrons is the insulator's conduction edge less the channel's. By our own rule, the glass's valence edge passes over one filled level for every 20 anions, which in oxides usually puts it 0.2 to 0.7 eV under the highest, and with nitrogen can put it further. Its conduction edge passes over up to as many empty levels that are spread over fewer than ten atoms.", "run_times": ["r²SCAN and HSE06 on the channel's crystal (4 atoms): 11 s on 16 vCPUs (Intel Xeon).", "melt, quench and vibrations of the glass with PET-MAD, 6 runs (105 atoms): 2,579 to 3,092 s each on 4 vCPUs (AMD EPYC).", "r²SCAN relaxation of the glass in the DFT code, 6 runs (105 atoms): 155 to 717 s each on 16 vCPUs (AMD EPYC, Intel Xeon).", "levels of the glass in the DFT code, once with HSE06 and twice with dielectric-dependent PBE0, 6 runs (105 atoms): 257 to 639 s each on 16 vCPUs (AMD EPYC, Intel Xeon).", "melt and quench of the insulator on the channel with PET-MAD, 10 runs (291 atoms): 627 to 2,263 s each on 16 vCPUs (AMD EPYC, Intel Xeon).", "r²SCAN relaxation of the stack in the DFT code, 10 runs (381 atoms): 380 to 1,365 s each on 16 vCPUs (AMD EPYC, Intel Xeon)."]}